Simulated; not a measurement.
{"formula": "CsBaTiF6", "space_group": "Imma", "property": "orbital make-up of the electronic states", "method": {"name": "r²SCAN+U (U = 1.4 eV on Ti), with Löwdin's projections of the states", "program": "our DFT code", "known_error": "In our tests on eleven compounds of Cr to Ni, VASP's U, which acts on other orbitals than our DFT code's, gave the d states 1 to 9 points more of the valence edge, in one made the lowest empty state another band's, and moved the d states' centre up by up to 0.4 eV and the anion's p down by up to 0.6 in the five where those were compared, while another choice of orbitals often changes a share by 10 to 60% of itself."}, "notes": ["Our DFT code projects the states on free atoms' orbitals, made orthogonal by Löwdin's method, and our own script averages over energy, so counts and shares are approximate.", "A shell's centre is the mean energy of the middle 80% of its filled states, over all its element's atoms, and its marks are the means around their 10% and 90% points. Its count includes its share of the bonds, so a formally empty shell has one too.", "What a shell has below the lowest energy that is counted, as in the 2s bands of N, O and F, is left out, so its count can be short.", "Energies are from the valence-band top, and states are counted down to −12 eV, or −17 for Cs 5p and Ba 5p. A shell may have gaps between its marks, so its centre is a mean and needn't be a level. Weight in a distant band can pull a mark far out, and the centre too.", "The U lowers the filled states of the shell that it acts on and raises the empty ones, so these figures depend on its size.", "The shares of the highest filled and the lowest empty state are means over any states that are degenerate with them. Those within 0.3 eV can differ, since a flatter band nearby can outweigh that state.", "The rest of the states lies in shells that aren't named, such as most elements' outer s, or in no orbital, as between the atoms. Most metals' empty p shells aren't projected on, so their neighbours' counts and shares take in part of that weight.", "The empty d shell of Ba is projected on for the shares, and not for the counts.", "The empty d shell of Cs isn't projected on, so the other atoms' shares take in part of that weight.", "The d shell of Ba is wide enough to take in part of the neighbours' states, so its weight in the filled states can be too high.", "These states are calculated without spin–orbit coupling, which would split Ba 5p and Cs 5p.", "The remaining notes are on the crystal's structure and ground state.", "In our tests on five chlorides and bromides, the gap in r²SCAN with a U was up to 1.5 eV too narrow. We have tested no fluoride, whose gap may be several eV too narrow.", "r²SCAN+U can choose the wrong magnetic order, or give one to a crystal that really has none.", "A U can give moments to a compound with one d electron that really has none, as it does the metal SrVO₃, and VO₂, whose ions really pair."], "caution": "The crystal's structure or ground state is in some doubt; see the notes after the results.", "structure": {"cell": {"a": 7.743, "b": 8.514, "c": 10.591}, "sites": [["Cs", "4e", 0, 0.25, 0.5936], ["Ba", "4a", 0, 0, 0], ["Ti", "4c", 0.25, 0.25, 0.25], ["F", "4e", 0, 0.25, 0.1841], ["F", "4e", 0, 0.25, 0.8729], ["F", "16j", 0.2131, 0.0847, 0.3746]], "relaxed_in": "r²SCAN+U (U = 1.4 eV on Ti)", "starting_structure": "a calculated one from the Alexandria database"}, "values": {"filled_shells": {"Cs 5p": {"electrons_per_atom": 6.0, "centre_eV": -8.26, "lower_mark_eV": -8.4, "upper_mark_eV": -7.5}, "Ba 5p": {"electrons_per_atom": 5.9, "centre_eV": -12.33, "lower_mark_eV": -12.5, "upper_mark_eV": -10.8}, "Ti 3d": {"electrons_per_atom": 2.0, "centre_eV": -3.52, "lower_mark_eV": -7.0, "upper_mark_eV": 0.0}, "F 2p": {"electrons_per_atom": 5.7, "centre_eV": -5.23, "lower_mark_eV": -6.8, "upper_mark_eV": -4.2}}, "shares_within_0.3_eV_of_the_valence_band_top_percent": {"Ti 3d": 85, "F 2p": 13, "the rest": 2}, "shares_within_0.3_eV_of_the_conduction_band_bottom_percent": {"Ti 3d": 89, "F 2p": 8, "the rest": 2}, "shares_of_the_highest_filled_state_percent": {"Ti 3d": 82, "F 2p": 16, "the rest": 2}, "shares_of_the_lowest_empty_state_percent": {"Ti 3d": 93, "F 2p": 6}, "other_spins_edge_below_the_valence_band_top_eV": 3.6, "other_spins_edge_above_the_conduction_band_bottom_eV": 0.63, "top_and_bottom_have_opposite_spins": false}, "ground_state": {"method": "r²SCAN+U", "program": "our DFT code", "energy_above_hull_meV_per_atom": 37, "magnetic_order": "ferromagnetic", "kind_of_order_is_decided_in_this_method": false}, "notes_on_the_results": {"notes": ["The highest energy at which Cs 5p holds most of the states is −8.06 eV, and the next band begins 0.05 eV above that. The highest energy at which Ba 5p holds most of the states is −12.01 eV, and the next band begins 3.55 eV above that.", "The remaining notes are on the crystal's structure and ground state.", "The magnetic order is undecided, since the lowest states are too close to rank with confidence.", "The electrons with a U may settle in several states, and this is the lowest that a search found in this cell."]}, "run_times": {"this_property": ["Our DFT code, r²SCAN+U single point with density of states, 2 runs (18 atoms, 4×4×4 k-mesh, 9×9×9 k-mesh for the density of states, spin-polarised): 68 s to 2.3 min each on 16 vCPUs (Intel Xeon).", "Of these, the runs added for the analysis of the shells (methods run: r²SCAN+U) used 37 vCPU-minutes.", "Of these, the runs added for the analysis of the band edges (methods run: r²SCAN+U) used 18 vCPU-minutes.", "A calculation may also rest on runs that weren't added for it."]}}